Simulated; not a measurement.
{"formula": "ScZrRhIr", "space_group": "F-43m", "property": "Bader charges", "method": {"name": "r²SCAN, with Bader's analysis of the density", "program": "our DFT code", "known_error": "In our tests on over 100 crystals, our DFT code's and VASP's mean charges of an element differed by 0.01 e in the median, and by about 0.3 e at most, in perchlorates, where our DFT code's match a calculation with all the electrons."}, "notes": ["A Bader charge is not an oxidation state: in a salt it's usually smaller, and in an alloy it also counts how the atoms share the space.", "Our own script averages the atoms' charges, and gives any maximum of the density on a bond between two like atoms of a non-metal or metalloid to those atoms.", "Electrons between the atoms, as in an electride, count as an atom's unless the density has a maximum there.", "The values leave out spin–orbit coupling."], "values": {"mean_charges_e": {"Sc": 1.61, "Zr": 1.69, "Rh": -1.3, "Ir": -1.99}, "mean_basin_volumes_Å3": {"Sc": 9.9, "Zr": 12.9, "Rh": 21.1, "Ir": 25.0}}, "structure": {"cell": {"a": 6.506}, "sites": [["Sc", "4a", 0, 0, 0], ["Zr", "4b", 0.5, 0.5, 0.5], ["Rh", "4c", 0.25, 0.25, 0.25], ["Ir", "4d", 0.75, 0.75, 0.75]], "relaxed_in": "r²SCAN", "starting_structure": "a calculated one from the Alexandria database"}, "ground_state": {"method": "r²SCAN", "program": "our DFT code", "energy_above_hull_meV_per_atom": 34, "magnetic_order": "none"}, "run_times": {"this_property": ["Our DFT code, r²SCAN single point with Bader charges (4 atoms, 15×15×15 k-mesh): 14 s on 4 vCPUs (AMD EPYC)."]}}